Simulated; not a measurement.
{"formula": "Ag5Cr2Cl12", "space_group": "C2/m", "property": "Bader charges", "method": {"name": "r²SCAN+U (U = 1 eV on Cr), with Bader's analysis of the density", "program": "our DFT code", "known_error": "In our tests on over 100 crystals, our DFT code's and VASP's mean charges of an element differed by 0.01 e in the median, and by about 0.3 e at most, in perchlorates, where our DFT code's match a calculation with all the electrons."}, "notes": ["Sites are numbered by element in the order of the structure's list, and are given only where an element's atoms differ by 0.05 e or more.", "A Bader charge is not an oxidation state: in a salt it's usually smaller, and in an alloy it also counts how the atoms share the space.", "Our own script averages the atoms' charges, and gives any maximum of the density on a bond between two like atoms of a non-metal or metalloid to those atoms.", "Electrons between the atoms, as in an electride, count as an atom's unless the density has a maximum there.", "The remaining notes are on the crystal's structure and ground state.", "r²SCAN+U can choose the wrong magnetic order, or give one to a crystal that really has none."], "caution": "The crystal's structure or ground state is in some doubt; see the notes after the results.", "values": {"mean_charges_e": {"Ag": 0.68, "Cr": 1.66, "Cl": -0.56}, "charges_of_unlike_sites_e": {"Ag1": 0.75, "Ag2": 0.68, "Ag3": 0.65}, "mean_basin_volumes_Å3": {"Ag": 19.4, "Cr": 9.4, "Cl": 27.0}}, "structure": {"cell": {"a": 14.042, "b": 7.088, "c": 9.159, "beta": 104.34}, "sites": [["Ag", "2a", 0, 0, 0], ["Ag", "4i", 0.2668, 0, 0.7896], ["Ag", "4i", 0.2958, 0, 0.1293], ["Cr", "4h", 0, 0.2508, 0.5], ["Cl", "4i", 0.0316, 0, 0.3443], ["Cl", "4i", 0.4691, 0, 0.6589], ["Cl", "8j", 0.1323, 0.2454, 0.0397], ["Cl", "8j", 0.1667, 0.2595, 0.627]], "relaxed_in": "r²SCAN+U (U = 1 eV on Cr)", "starting_structure": "a calculated one from the Alexandria database"}, "ground_state": {"method": "r²SCAN+U", "program": "our DFT code", "energy_above_hull_meV_per_atom": 35, "magnetic_order": "ferromagnetic", "kind_of_order_is_decided_in_this_method": false}, "notes_on_the_results": {"notes": ["The remaining notes are on the crystal's structure and ground state.", "The magnetic order is undecided, since the lowest states are too close to rank with confidence.", "The crystal comes out as a metal with its U, which suits insulators: a U favours moments, and an order of charges or orbitals that would open a gap can be missed."]}, "run_times": {"this_property": ["Our DFT code, r²SCAN+U single point with Bader charges (19 atoms, 240 k-points, spin-polarised): 44 s on 16 vCPUs (AMD EPYC)."]}}